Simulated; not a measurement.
{"formula": "FrCoPO4", "space_group": "Pna2_1", "property": "magnetic ground state among collinear orders", "method": {"name": "r²SCAN+U (U = 2.3 eV on Co)", "program": "dft", "known_error": "On oxides and halides with a U in our tests, it told rightly whether a magnet has a net moment or is an antiferromagnet in 158 of 184, missed measured ordered moments by 0.3 μB on average, and gave an order to 10 of 11 that really have none."}, "notes": ["The moments are spins alone, and a site's is that within a sphere whose radius is about 0.4 of its atom's shortest bond.", "A label such as O1 counts that element's sites, in the structure's order.", "The values with spin–orbit coupling rest on a further run, with no atom moved and the spins started along c. All the others leave it out.", "Nearly all the compounds of Fr from which the hull is built are copies of like elements' compounds, so a missing competing phase is likelier than usual.", "In our tests on oxides, the gap in r²SCAN with a U missed measured ones by 0.5 eV on average, and was about as often too wide as too narrow."], "caution": "Some of these results are doubtful; see the notes after them.", "values": {"magnetic_order": "antiferromagnetic", "kind_of_order_is_decided_in_this_method": true, "net_moment_μB_per_formula_unit": 0.0, "site_moments_μB": {"Co": [2.51, -2.51], "O1": [0.03, -0.03], "O2": [0.03, -0.03], "O3": [0.04, -0.04], "O4": [0.04, -0.04]}, "with_spin_orbit": {"sizes_of_spin_moments_μB": {"Co": 2.51}}, "without_it_on_the_same_k_points": {"sizes_of_spin_moments_μB": {"Co": 2.51}}, "list_of_orders": [{"order": "spins opposed in half of the Co–Co pairs at 4.54 Å, half at 5.65 Å and all at 5.70 Å", "energy_meV_per_magnetic_atom": -1.4}, {"order": "the ground state's order (spins opposed in all of the Co–Co pairs at 4.54 Å, none at 5.65 Å and all at 5.70 Å)", "energy_meV_per_magnetic_atom": -1.4}, {"order": "spins opposed in all of the Co–Co pairs at 4.54 Å, half at 5.65 Å and half at 5.70 Å", "energy_meV_per_magnetic_atom": -1.3}, {"order": "spins opposed in all of the Co–Co pairs at 4.54 Å, all at 5.65 Å and none at 5.70 Å", "energy_meV_per_magnetic_atom": -1.2}, {"order": "parallel spins", "energy_meV_per_magnetic_atom": 0}]}, "structure": {"cell": {"a": 9.535, "b": 9.413, "c": 5.469}, "sites": [["Fr", "4a", 0.0034, 0.2001, 0], ["Co", "4a", 0.1708, 0.5838, 0.0065], ["P", "4a", 0.1911, 0.4108, 0.5068], ["O", "4a", 0.0318, 0.3907, 0.5106], ["O", "4a", 0.2383, 0.7735, 0.0957], ["O", "4a", 0.235, 0.5336, 0.6782], ["O", "4a", 0.2416, 0.4456, 0.2449]], "relaxed_in": "r²SCAN+U (U = 2.3 eV on Co)", "starting_structure": "a guess, made by putting other elements into another crystal's structure, with its cell estimated from like compounds, by learned potentials and a fit to DFT's volumes"}, "ground_state": {"method": "r²SCAN+U", "program": "dft", "energy_above_hull_meV_per_atom": 0}, "notes_on_the_results": {"notes": ["By their coarse meshes of k-points, the list's energies can be several meV off.", "Spins are opposed in all of the Co–Co pairs at 4.54 Å and in none at 5.47 Å. The spins form alternating (010) layers, 1.6 to 3.1 Å apart.", "This is the lowest state found from 13 collinear starts. The list's distances and energies, per Co, are from rougher runs with fewer k-points, on the structure relaxed from parallel spins. With the full k-points, and relaxed only where that promised a gain, this state lies 1.4 meV per Co below parallel spins. Relaxing this order promised next to no gain, so its structure is the one to which the parallel start relaxed. The list leaves out further states, from −1.2 up.", "The electrons with a U may settle in several states, and this is the lowest that a search found in this cell."]}}